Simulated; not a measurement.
{"formula": "MgGa2O4", "space_group": "R3m", "property": "piezoelectric response", "method": {"name": "r²SCAN, from the Berry phases and stresses of strained cells, the Born charges and the vibrations at Γ, at 0 K", "program": "dft", "known_error": "In our tests of r²SCAN on three crystals like wurtzite, d₃₃ was 2 to 20% from the measured one, and a soft crystal's coefficients, or those whose electrons' and atoms' parts largely cancel, can be much further off."}, "notes": ["The coefficients are the independent ones of one domain, in Voigt's notation, with x along a and y in the plane of a and b. e is for a held strain, and d for a free crystal. Both change sign in the inverted crystal.", "The remaining notes are on the crystal's structure and ground state.", "The gap in r²SCAN is typically 20 to 30% too narrow, by our tests."], "caution": "The crystal's structure or ground state is in some doubt; see the notes after the results.", "values": {"largest_longitudinal_e_C_per_m2": 0.35, "largest_longitudinal_d_pC_per_N": 1.5, "largest_shear_d_pC_per_N": 2.8, "size_of_hydrostatic_d_pC_per_N": 0.5, "largest_longitudinal_g_mV_m_per_N": 16.2, "largest_thickness_coupling_k2_percent": 0.4, "largest_shear_thickness_coupling_k2_percent": 1.0, "largest_clamped_film_e31f_C_per_m2": 0.38, "largest_harvesting_figure_GPa": 1.6, "e_C_per_m2": {"e15": 0.14, "e22": -0.3, "e31": 0.06, "e33": -0.34}, "d_pC_per_N": {"d15": 0.8, "d22": -1.3, "d31": 0.4, "d33": -1.3}, "elastic_constants_GPa": {"C11": 337, "C12": 132, "C13": 104, "C33": 333, "C44": 76.7, "C14": 30.8}}, "structure": {"cell": {"a": 5.879, "c": 14.365}, "sites": [["Mg", "3a", 0, 0, 0], ["Mg", "3a", 0, 0, 0.377], ["Ga", "3a", 0, 0, 0.6184], ["Ga", "9b", 0.1707, 0.8293, 0.8304], ["O", "3a", 0, 0, 0.2402], ["O", "3a", 0, 0, 0.7531], ["O", "9b", 0.1544, 0.8456, 0.0893], ["O", "9b", 0.1753, 0.8247, 0.5762]], "relaxed_in": "r²SCAN", "starting_structure": "a calculated one from the Materials Project"}, "ground_state": {"method": "r²SCAN", "program": "dft", "energy_above_hull_meV_per_atom": 33, "magnetic_order": "none"}, "notes_on_the_results": {"notes": ["The longitudinal e is largest in size along (x, y, z) = (0.00, −0.97, 0.25), at +0.35 C/m². Of that, +0.10 comes from the electrons with the atoms held, and +0.25 from the atoms' shifts, to which the vibration at 376 cm⁻¹ (81% O and 18% Ga, by kinetic energy) gives +0.17.", "A plate's most nearly longitudinal thickness vibration has a coupling k² of up to 0.4%, with the plate's normal along c. Along it, the static permittivity with the cell held is 9.5, and the stiffness against stretching is 333 GPa. A shear thickness vibration's k² is up to 1.0%, with the normal along a. Its motion is along (x, y, z) = (0.00, 0.84, 0.55), with an e of 0.33 C/m² in size and a stiffness at zero field of 123 GPa. The static permittivity along that normal is 10.3.", "In a film that its substrate holds in the plane, the transverse coefficient e₃₁,f, which is the charge on its faces for a stretch in the plane, is up to 0.38 C/m² in size, with the film's normal along (x, y, z) = (0.00, −0.96, 0.29). With that normal, e₃₁,f is −0.38 C/m² for a stretch along (x, y, z) = (1.00, 0.00, 0.00), against −0.24 for one across that. Of the −0.38, −0.11 comes from the electrons with the atoms held, and −0.27 from the atoms' shifts, to which the vibration at 376 cm⁻¹ (81% O and 18% Ga, by kinetic energy) gives −0.50. The harvesting figure e₃₁,f²/ε is up to 1.6 GPa, with the normal along (x, y, z) = (0.00, −0.96, 0.29), where the film's relative permittivity is 10.3.", "In size, the largest longitudinal d is 1.5 pC/N, along (x, y, z) = (0.00, −0.98, 0.22). The largest voltage coefficient g of a plate with electrodes on its faces, which is d over the free crystal's permittivity, both along its normal, is 16.2 mV m/N, along (x, y, z) = (0.00, −0.97, 0.22). The largest shear coefficient of any cut is 2.8 pC/N in size, with the field along a, and the shear in a plane that contains the field. The hydrostatic coefficient, which is the polarisation that an equal pressure on all sides gives, is 0.5 pC/N in size. For a field along the polar axis, in whichever sense gives the larger result, the least of the three principal strain coefficients is −0.4 pC/N. That is no further from zero than its error of 0.8 pC/N, so its sign isn't settled.", "The remaining notes are on the crystal's structure and ground state.", "The crystal lies 33 meV per atom above another structure of this formula, one from OQMD in space group P4_122."]}, "run_times": {"this_property": ["r²SCAN DFPT Γ-point phonons, permittivity and Born charges with their ground state (14 atoms, 4×4×4 k-mesh, further k-points of its own for the field's response): 36 s on 16 vCPUs (Intel Xeon).", "r²SCAN single point with Berry-phase polarisation, 5 runs (14 atoms, 5×5×5 k-mesh): 10 to 26 s each on 4 vCPUs, summing to 1.7 min.", "Together these used 17 vCPU-minutes."]}}